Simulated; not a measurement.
{"material": "amorphous Ti₈₀Pb₂₀ oxide", "nominal_atomic_percent": {"O": 64.29, "Pb": 7.14, "Ti": 28.57}, "how_its_cells_were_made": "The learned potential PET-MAD-S 1.6 cooled 6 melts of about 98 atoms (starting temperature 3000 to 3600 K) at 66 to 80 K/ps, with its pressure corrected to DFT's, to 45% of their starting temperature, and then to 300 K in a few ps. VASP, in r²SCAN+rVV10 without spin, then relaxed each glass's atoms and volume at 0 K. Springs kept the hot anions from pairing. So fast a quench leaves more disorder than a real glass has, and the composition may really crystallise or unmix.", "cells": 6, "density": {"method": "The volume that VASP's r²SCAN+rVV10 gave after the learned potential's quench.", "known_error": "It was 4% from the measured density (root mean square) in 45 oxide glasses and dense films.", "g_per_cm3": 5.07}, "thermal_conductivity": {"method": "Calculated by the harmonic theory of Allen and Feldman, in r²SCAN+rVV10 without spin, by our plane-wave PAW DFT code. That relaxed each cell's atoms again at its volume, to 0.003 eV/Å, and found its force constants by perturbation theory, at 500 eV and Γ. They were interpolated to 4×4×4 wavevectors, with the long-ranged forces of the Born charges. A mode's diffusivity sums its couplings to the others by the heat flux, and we gave that sum's delta function a Gaussian's standard deviation of 1.1 to 1.2 meV, which is four spacings of the lower half of the modes. The modes have Bose–Einstein statistics, and the structure is frozen at every temperature. Anharmonicity, the long free paths of sound waves, any electrons' heat and a film's interfaces are left out.", "known_error": "It usually reads low, and it failed its check on films. For about 55 bulk oxide glasses at room temperature, it gave a median 0.8 of the measured value, and 0.65 to 1.1 for eight in ten. About a quarter of those were measured as diffusivities, which we multiplied by our own heat capacities. For 19 oxide and nitride films the median was 0.8 too, but that range was 0.5 to 1.6, and it predicted the changes between one laboratory's films no better than assuming none. In–Zn and In–Ga–Zn oxides read 0.45 to 0.75, and no oxide of Hf or Zr could be checked. Other temperatures are nearly unchecked, and the cold values can be much lower still, as Si₃N₄'s was at 100 K.", "numerical_tests": "In tests on three to fourteen oxide cells each, other k-points, a higher cutoff or HSE06 moved the value at 300 K by under 2%. Twice the atoms moved Al₂O₃'s by 2%, and SiO₂'s by −1 ± 8%. VASP's force constants, with our own sum, agreed within 3% in two cells.", "at_300_k_w_per_m_k": 0.911, "its_standard_error_over_the_cells": 0.01, "by_cell_at_300_k_w_per_m_k": {"1": 0.894, "2": 0.89, "3": 0.924, "4": 0.966, "5": 0.884, "6": 0.906}, "thermal_diffusivity_at_300_k_mm2_per_s": 0.371, "by_temperature_w_per_m_k": {"100 K": 0.404, "150 K": 0.597, "200 K": 0.738, "250 K": 0.839, "300 K": 0.911, "400 K": 1.0, "500 K": 1.05, "600 K": 1.08}}, "minimum_thermal_conductivity": {"method": "Cahill and Pohl's formula, for comparison, with the speeds of sound from Voigt's averages of VASP's r²SCAN+rVV10 elastic constants. For those a learned potential proposed how the ions follow a strain.", "known_error": "For about 75 oxides and nitrides, the value at 300 K was a median 1.0 times the measured one, and 0.7 to 1.6 for eight in ten. Such cells' Young's moduli average about a fifth under the measured ones, so the speeds are probably a tenth low.", "longitudinal_and_transverse_speeds_km_per_s": [5.11, 2.7], "at_300_k_w_per_m_k": 0.96, "at_high_temperature_w_per_m_k": 1.1}, "thermodynamics": {"method": "Our harmonic sums over the same r²SCAN+rVV10 modes of our DFT code, at constant volume.", "known_error": "They weren't checked against measurements. They leave out anharmonicity, expansion, the glass transition and the configurational entropy.", "heat_capacity_j_per_g_k": {"100 K": 0.197, "150 K": 0.299, "200 K": 0.379, "250 K": 0.439, "300 K": 0.483, "400 K": 0.54, "500 K": 0.573, "600 K": 0.592}, "vibrational_entropy_at_300_k_j_per_k_and_mole_of_atoms": 19.9, "zero_point_energy_mev_per_atom": 69.3}, "vibrations": {"method": "Our sums over the same harmonic r²SCAN+rVV10 modes and Allen–Feldman diffusivities of our DFT code, with the cells pooled. A participation ratio is 1 where all atoms share a mode's energy equally.", "known_error": "They weren't checked against measurements. In four cells of various glasses, VASP's wavenumbers agreed within about 5 cm⁻¹ (root mean square). So small a cell describes the lowest band poorly, and overstates a localised mode's participation ratio.", "columns": ["per cent of the modes", "their mean diffusivity in mm²/s", "per cent of the conductivity at 300 K", "their mean participation ratio at Γ", "per cent of the infrared intensity at Γ, by the Born charges of every cell"], "by_wavenumber_per_cm": {"0 to 50": [3.1, 0.418, 4.6, 0.05, 0.2], "50 to 100": [7.3, 0.326, 8.4, 0.15, 1.2], "100 to 150": [7.0, 0.48, 11.7, 0.44, 1.9], "150 to 200": [8.2, 0.455, 12.7, 0.43, 3.5], "200 to 250": [8.7, 0.42, 12.0, 0.45, 6.5], "250 to 300": [8.8, 0.404, 11.1, 0.45, 8.6], "300 to 350": [8.1, 0.378, 9.1, 0.45, 9.7], "350 to 400": [7.2, 0.349, 7.0, 0.41, 9.9], "400 to 450": [6.9, 0.321, 5.7, 0.41, 9.2], "450 to 500": [6.5, 0.302, 4.6, 0.37, 11.4], "500 to 550": [6.0, 0.278, 3.6, 0.36, 9.2], "550 to 600": [5.3, 0.288, 3.0, 0.33, 8.0], "600 to 650": [4.3, 0.274, 2.1, 0.32, 8.1], "650 to 700": [2.7, 0.263, 1.2, 0.28, 4.4], "700 to 750": [2.5, 0.309, 1.1, 0.28, 2.7], "750 to 800": [2.8, 0.301, 1.1, 0.25, 2.0], "800 to 850": [2.5, 0.276, 0.8, 0.21, 1.8], "850 to 900": [1.6, 0.224, 0.4, 0.12, 1.1], "900 to 950": [0.6, 0.103, 0.1, 0.06, 0.4]}}, "dielectric_response": {"method": "Perturbation theory in r²SCAN+rVV10 by our DFT code, on a shifted 2×2×2 mesh, with the ions' part from the harmonic modes at Γ. One soft mode can dominate that part in a cell, so these are medians over every cell.", "known_error": "These weren't themselves checked against measurements. In 356 oxide cells both constants were a median 2% above those of a method in VASP, whose static constant erred by about 25% against measured oxides. That one was 1.6 to 1.8 times too high for five of nine films with much La or Zr, and only 0.4 to 0.6 of the four highest measured constants, those of Nb₂O₅, SrTa₂O₆, LaLuO₃ and a bismuth borate.", "electronic_dielectric_constant": 5.42, "static_dielectric_constant": 32.2, "mean_born_charges_e": {"O": -2.68, "Pb": 3.43, "Ti": 5.17}}, "run_times": ["r²SCAN+rVV10 relaxation, perturbation theory with a field and Allen–Feldman sums in our DFT code, 6 runs (98 to 101 atoms): 507 to 730 s each on 16 vCPUs (AMD EPYC)."]}